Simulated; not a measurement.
{"formula": "C15H12O7", "space_group": "P-1", "property": "orbital make-up of the electronic states", "method": {"name": "r²SCAN+rVV10, with Löwdin's projections of the states", "program": "our DFT code", "known_error": "In our tests on 61 crystals, our DFT code and VASP agreed within 0.05 eV on a centre and 1 point on a share nine times in ten, but another choice of orbitals often changes a share by 10 to 60% of itself, and typically moves a centre by 0.1 eV, or by 0.3 for an early metal's d and 0.7 for a metal's p."}, "notes": ["Our DFT code projects the states on free atoms' orbitals, made orthogonal by Löwdin's method, and our own script averages over energy, so counts and shares are approximate.", "A shell's centre is the mean energy of the middle 80% of its filled states, over all its element's atoms, and its marks are the means around their 10% and 90% points. Its count includes its share of the bonds, so a formally empty shell has one too.", "What a shell has below the lowest energy that is counted, as in the 2s bands of N, O and F, is left out, so its count can be short.", "Energies are from the valence-band top, and states are counted down to −12 eV. A shell may have gaps between its marks, so its centre is a mean and needn't be a level. Weight in a distant band can pull a mark far out, and the centre too.", "The shares of the highest filled and the lowest empty state are means over any states that are degenerate with them. Those within 0.3 eV can differ, since a flatter band nearby can outweigh that state.", "The rest of the states lies in shells that aren't named, such as most elements' outer s, or in no orbital, as between the atoms.", "The remaining notes are on the crystal's structure and ground state.", "In a crystal of molecules, the gap in r²SCAN+rVV10 was typically 35 to 45% narrower than by G₀W₀ in our tests."], "structure": {"cell": {"a": 7.791, "b": 8.003, "c": 11.033, "alpha": 70.59, "beta": 85.03, "gamma": 79}, "sites": [["C", "2i", -0.0013, 0.1653, 0.3206], ["C", "2i", 0.1134, 0.9721, 0.6434], ["C", "2i", 0.1654, 0.8881, 0.1212], ["C", "2i", 0.1647, 0.0854, 0.3167], ["C", "2i", 0.1709, 0.8879, 0.3524], ["C", "2i", 0.1878, 0.348, 0.9206], ["C", "2i", 0.2488, 0.6008, 0.3037], ["C", "2i", 0.2542, 0.8042, 0.2494], ["C", "2i", 0.2573, 0.36, 0.0283], ["C", "2i", 0.2692, 0.8211, 0.0202], ["C", "2i", 0.2907, 0.2814, 0.8314], ["C", "2i", 0.3649, 0.3294, 0.4614], ["C", "2i", 0.4356, 0.3021, 0.0499], ["C", "2i", 0.4548, 0.762, 0.0404], ["C", "2i", 0.4686, 0.2296, 0.8508], ["H", "2i", 0.0518, 0.6934, 0.6985], ["H", "2i", 0.0325, 0.8614, 0.128], ["H", "2i", 0.0489, 0.3906, 0.9047], ["H", "2i", 0.157, 0.0344, 0.0906], ["H", "2i", 0.177, 0.4114, 0.0973], ["H", "2i", 0.2422, 0.8161, 0.4416], ["H", "2i", 0.2318, 0.303, 0.4767], ["H", "2i", 0.2349, 0.2721, 0.7477], ["H", "2i", 0.281, 0.1461, 0.294], ["H", "2i", 0.3732, 0.744, 0.8434], ["H", "2i", 0.4273, 0.3002, 0.552], ["H", "2i", 0.4413, 0.2531, 0.4038], ["O", "2i", 0.0074, 0.137, 0.6263], ["O", "2i", 0.1464, 0.5306, 0.2691], ["O", "2i", 0.1983, 0.8206, 0.9242], ["O", "2i", 0.2696, 0.9596, 0.6268], ["O", "2i", 0.3636, 0.5198, 0.3955], ["O", "2i", 0.4315, 0.8326, 0.2381], ["O", "2i", 0.5001, 0.3065, 0.1568]], "relaxed_in": "r²SCAN+rVV10", "starting_structure": "a measured one from the Crystallography Open Database"}, "values": {"filled_shells": {"C 2p": {"electrons_per_atom": 2.6, "centre_eV": -5.43, "lower_mark_eV": -9.7, "upper_mark_eV": -1.4}, "H 1s": {"electrons_per_atom": 0.7, "centre_eV": -5.89, "lower_mark_eV": -9.9, "upper_mark_eV": -3.0}, "O 2p": {"electrons_per_atom": 4.5, "centre_eV": -4.32, "lower_mark_eV": -8.5, "upper_mark_eV": -1.2}}, "shares_within_0.3_eV_of_the_valence_band_top_percent": {"C 2p": 71, "O 2p": 28, "the rest": 1}, "shares_within_0.3_eV_of_the_conduction_band_bottom_percent": {"C 2p": 70, "O 2p": 23, "H 1s": 3, "the rest": 4}, "shares_of_the_highest_filled_state_percent": {"C 2p": 68, "O 2p": 31, "the rest": 2}, "shares_of_the_lowest_empty_state_percent": {"C 2p": 70, "O 2p": 23, "H 1s": 4, "the rest": 4}}, "ground_state": {"method": "r²SCAN+rVV10", "program": "our DFT code", "energy_above_hull_meV_per_atom": 251, "magnetic_order": "none"}, "run_times": {"this_property": ["Our DFT code, r²SCAN+rVV10 single point with density of states (68 atoms, 48 k-points, 384-point k-mesh for the density of states): 3.3 min on 16 vCPUs (AMD EPYC)."]}}